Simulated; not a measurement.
{"formula": "C20H12F6O4", "space_group": "P-1", "property": "Bader charges", "method": {"name": "r²SCAN+rVV10, with Bader's analysis of the density", "program": "our DFT code", "known_error": "In our tests on over 100 crystals, our DFT code's and VASP's mean charges of an element differed by 0.01 e in the median, and by about 0.3 e at most, in perchlorates, where our DFT code's match a calculation with all the electrons."}, "notes": ["Sites are numbered by element in the order of the structure's list, and are given only where an element's atoms differ by 0.05 e or more.", "A Bader charge is not an oxidation state: in a salt it's usually smaller, and in an alloy it also counts how the atoms share the space.", "Our own script averages the atoms' charges, and gives any maximum of the density on a bond between two like atoms of a non-metal or metalloid to those atoms.", "The remaining notes are on the crystal's structure and ground state.", "In a crystal of molecules, the gap in r²SCAN+rVV10 was typically 35 to 45% narrower than by G₀W₀ in our tests."], "values": {"mean_charges_e": {"C": 0.38, "H": 0.1, "O": -1.18, "F": -0.68}, "charges_of_unlike_sites_e": {"C1": 0.63, "C2": 0.56, "C3": 1.58, "C4": 0.53, "C5": -0.03, "C6": 0.02, "C7": 0.46, "C8": 0.04, "C9": -0.01, "C10": 0.01, "H1": 0.08, "H2": 0.11, "H3": 0.12, "H4": 0.06, "H5": 0.12, "H6": 0.12, "O1": -1.23, "O2": -1.13}, "mean_basin_volumes_Å3": {"C": 8.9, "H": 5.6, "O": 15.1, "F": 15.5}}, "structure": {"cell": {"a": 3.726, "b": 9.757, "c": 12.013, "alpha": 105.47, "beta": 99.32, "gamma": 96.27}, "sites": [["C", "2i", 0.0261, 0.3034, 0.4365], ["C", "2i", 0.0456, 0.6783, 0.6752], ["C", "2i", 0.0487, 0.2438, 0.9113], ["C", "2i", 0.1379, 0.8224, 0.5475], ["C", "2i", 0.2068, 0.3601, 0.8691], ["C", "2i", 0.2761, 0.782, 0.7678], ["C", "2i", 0.3255, 0.9818, 0.1453], ["C", "2i", 0.3664, 0.9295, 0.6388], ["C", "2i", 0.4364, 0.481, 0.937], ["C", "2i", 0.4356, 0.9083, 0.7497], ["H", "2i", 0.1084, 0.0304, 0.1047], ["H", "2i", 0.1309, 0.3441, 0.775], ["H", "2i", 0.325, 0.7642, 0.8538], ["H", "2i", 0.4842, 0.9412, 0.0777], ["H", "2i", 0.4859, 0.0267, 0.6228], ["H", "2i", 0.4643, 0.4436, 0.1073], ["O", "2i", 0.0958, 0.237, 0.0123], ["O", "2i", 0.1638, 0.8627, 0.179], ["F", "2i", 0.0628, 0.8388, 0.4389], ["F", "2i", 0.1166, 0.4418, 0.3079], ["F", "2i", 0.2526, 0.4019, 0.5262]], "relaxed_in": "r²SCAN+rVV10", "starting_structure": "a measured one from the Crystallography Open Database"}, "ground_state": {"method": "r²SCAN+rVV10", "program": "our DFT code", "energy_above_hull_meV_per_atom": 333, "magnetic_order": "none"}, "notes_on_the_results": {"notes": ["The basins leave out 3% of the cell, where the density is under 0.001 electrons per bohr³.", "The remaining notes are on the crystal's structure and ground state.", "Its volume ends 7% smaller than in the measured structure from which it began. The calculation leaves out thermal and zero-point expansion."]}, "run_times": {"this_property": ["Our DFT code, r²SCAN+rVV10 single point with Bader charges (42 atoms, 108 k-points): 31 s on 16 vCPUs (AMD EPYC)."]}}